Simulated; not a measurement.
{"fragment": "N2O", "formula": "N2O", "covered_by": "cymene*, 1 in the cell, or 0.6 a nm²", "abbreviations": {"cymene": "p-cymene, C10H14"}, "face": "Ru(0001)", "about": "Part of a network of reactions for the thermal atomic layer deposition of Ru on itself. The slab was cut from the crystal at rev-vdW-DF2's lattice (a = 2.711, c = 4.276 Å), and is 6.4 Å thick, with its lowest 50% of atoms held. In rev-vdW-DF2's tests of this slab with Cl, CO and an adatom, a finer k-mesh than the energies' moved an energy of adsorption by up to 0.01 eV (0.5%), a wider cell (where the site was the same) by 0.01 eV (0.6%), and more held layers by 0.07 eV (3.3%), where the percentages are of those energies' mean size.", "method": "Plane-wave PAW DFT in our DFT code. rev-vdW-DF2 made the structures and vibrations, from starts that learned potentials proposed, and r²SCAN+rVV10, optB88-vdW and RPBE are single points on those structures. optB88-vdW is close kin to rev-vdW-DF2, so their agreement shows little. RPBE has no dispersion, so it binds large fragments too weakly, to the slab and to each other. A star marks what is adsorbed. Energies are electronic, with no zero-point energy unless they say so. PET-MAD ran with D3 dispersion. The slab is Ru100, with its lowest 50 atoms held, in a cell of 1.59 nm² by 25 Å, with a dipole correction. Its k-mesh is 2×2 shifted for structures and 3×3 shifted for energies, which are extrapolated from a Gaussian smearing of 0.2 eV. Each energy had a search for lower electronic states. rev-vdW-DF2's also tested for a magnet, and the other methods have spin only where it found one. In a bond or a structure the slab's atoms are marked (s) and the layer's (l), and z is from the slab's highest atom under the layer alone. Atoms count as bonded within 1.22 times the sum of their covalent radii plus 0.1 Å, and hollows of different stacking aren't told apart. Wavenumbers are with the slab held still, so by the reduced mass the stretch of a bond to one of its atoms is too low, by up to about half where that atom is much the lighter. The layer is held still too, so the stretch of a heavy atom's bond to one of its light atoms can be several times too low. The layer's copies are spectators, and whatever the equation names is added to them. Every structure has that same count, which stay whole on the slab but are arranged anew, and its energy is taken against the layer alone, as its own search arranged it, which needn't be the lowest way. What is added can squeeze the spectators into the rest of a small cell, which can cost more than on a wide face at this coverage. Only a metal atom that is added, bare or in a complex, may bond to spectators, and not if one of its ligands is their like. Any other bond to one counts as another species, and so as another step. Whether such a layer would form, or last at a process's temperature, isn't tested here.", "the_layer_alone_in_rev-vdW-DF2": {"copies_by_their_bonds": {"C to 1 Ru (×5); H to 1 Ru": 1}}, "known_errors": ["Against 9 binding energies of H, O and small molecules on Ru, Rh and Ir, derived from measurements, the mean absolute error was 0.33 eV (29% of the mean size) in rev-vdW-DF2, 0.49 (43%) in r²SCAN+rVV10, 0.33 (29%) in optB88-vdW and 0.29 (25%) in RPBE. In rev-vdW-DF2, all of them were too strong. RPBE's error is mostly that of NH₃ and two alkanes, which it binds too weakly or not at all. In rev-vdW-DF2, 7 differences between them of over 0.2 eV (0.61 on average) were 25% off, and 100% had the right sign. So rev-vdW-DF2 missed our pass mark (0.2 eV and 25%, with differences under 50% off and 85% right in sign). Trends between faces are barely tested. No measured case had a halogen, a precursor or a large ligand, or was on Mo or a compound.", "That check is of clean faces. Among spectators only two values were checked, water's binding among O on Ru and CO's barrier to burning among O on Rh (with 0.44 of a layer, against the measured 0.5), and the mean absolute error was 0.18 eV (20% of the mean size) in rev-vdW-DF2, 0.33 (37%) in r²SCAN+rVV10, 0.18 (21%) in optB88-vdW and 0.27 (30%) in RPBE. These are too few for a pass.", "A lower arrangement may exist. A fragment that is no step's reactant has seldom had such a start.", "Of 161 random states and tops on covered faces, a search twice as long from another seed found one lower by over 0.1 eV for 29 (18%), by 1.12 eV at most, and only a higher one for 25. It found one for 1 of the 2 that had none.", "In 14 random cases with no spin in the narrower cells, VASP's r²SCAN+rVV10 gave the saddles' heights over their two ends within 0.008 eV of this program's on average (1.0% of their mean size), and 0.04 eV at worst."], "search": "The learned potential PET-MAD relaxed 56 starts, and then 32 changes to the lowest. The starts brought the free molecule down onto the layer or into a hole in it, or took its poses from the clean face, so a lower form may lie behind a barrier. Another learned potential relaxed the lowest again. DFT relaxed 5 of the proposed structures.", "reaction": "N2O(g) → N2O*", "its_energy_eV": {"covered": {"rev-vdW-DF2": -1.33, "r²SCAN+rVV10": -1.53, "optB88-vdW": -1.31, "RPBE": -0.24, "range": "1.29 eV, 117% of their mean size (0.22 eV without RPBE)", "signs": "agree"}}, "in_rev-vdW-DF2": {"bonded": "N to 3 Ru; N to 1 Ru; O to 1 Ru", "bonds_to_the_slab_Å": {"N1–Ru(s)": [1.99, 2.07, 2.09], "N2–Ru(s)": [2.13], "O3–Ru(s)": [2.09]}, "own_bonds_Å": {"N1–N2": 1.38, "N2–O3": 1.38}, "bader_charge_e": -1.24, "bader_charges_e": {"N1": -0.63, "N2": -0.01, "O3": -0.6}, "work_function_eV": {"the_layer_alone": 4.25, "with_it": 4.4}, "wavenumbers_cm-1": "132 200 309 347 438 461 668 687 845", "to_the_nearest_spectators_Å": ["N2–H(l) 3.03"], "structure_Å": "N1 0.00 0.00 1.22; N2 -0.34 1.13 1.94; O3 -1.71 1.30 1.96; Ru(s) -1.28 -0.86 -0.04; Ru(s) 1.55 -0.78 0.04; Ru(s) 0.18 1.61 -0.08; Ru(s) -2.50 1.56 0.04; H(l) 0.24 3.99 2.75"}, "notes": ["So that value says nothing of the layer's effect, and isn't given."], "run_times": ["a search for a fragment's layers with the learned potential PET-MAD (244 atoms): 3,726 s on 16 vCPUs (AMD EPYC).", "anneals by molecular dynamics, and relaxations with a learned potential, and not DFT (124 atoms): 136 s on one shared H100.", "relaxations with a learned potential, and not DFT, 2 runs (124 to 127 atoms): 1 to 2 s each on one shared H100.", "rev-vdW-DF2 relaxation of a slab in our DFT code, 10 runs (124 to 127 atoms): 252 to 2,042 s each on 16 vCPUs (AMD EPYC, Intel Xeon).", "a run of our DFT code that needed more memory (124 atoms): 637 s on 16 vCPUs (AMD EPYC).", "rev-vdW-DF2 single point on a slab in our DFT code, with a search for lower electronic states (124 atoms): 344 s on 32 vCPUs (AMD EPYC).", "a search for a fragment's poses with the learned potential PET-MAD (103 atoms): 631 s on 16 vCPUs (AMD EPYC).", "a search for a fragment's poses among spectators with the learned potential PET-MAD (127 atoms): 927 s on 16 vCPUs (AMD EPYC).", "r²SCAN+rVV10 single point on a slab in our DFT code, with a search for lower electronic states, 4 runs (124 to 127 atoms): 345 to 1,066 s each on 16 vCPUs (AMD EPYC, Intel Xeon).", "optB88-vdW single point on a slab in our DFT code, with a search for lower electronic states, 4 runs (124 to 127 atoms): 95 to 526 s each on 16 vCPUs (AMD EPYC, Intel Xeon).", "RPBE single point on a slab in our DFT code, with a search for lower electronic states, 4 runs (124 to 127 atoms): 77 to 345 s each on 16 vCPUs (AMD EPYC, Intel Xeon).", "rev-vdW-DF2 single point on a slab in our DFT code, with a search for lower electronic states, 5 runs (124 to 127 atoms): 85 to 3,504 s each on 16 vCPUs (AMD EPYC, Intel Xeon).", "rev-vdW-DF2 force constants of an adsorbate by finite differences in our DFT code (127 atoms): 920 s on 16 vCPUs (AMD EPYC).", "rev-vdW-DF2 relaxation with a molecule's height held in our DFT code, with the learned potential PET-MAD choosing the steps, 2 runs (127 atoms): 497 to 685 s each on 16 vCPUs (Intel Xeon)."]}